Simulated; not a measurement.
{"formula": "MgCd3Te4", "space_group": "P-43m", "property": "barrier to an atom's migration", "of": {"atom": "Te", "mechanism": "interstitial", "path": "the easiest"}, "method": {"name": "r²SCAN+rVV10 in a supercell, on paths from nudged elastic bands in the learned potential PET-MAD", "program": "The DFT code, with UPET 0.3.1 and ASE 3.30 for the paths", "known_error": "For insulators' own interstitials we have compared only four barriers with measurements, and plain r²SCAN was 0.2 to 0.4 eV too low for F in three fluorites, and 0.06 for Ag in AgBr."}, "notes": ["The barrier is the least energy, above the lowest form of one isolated interstitial, at which the hops that were found join into an endless path. The energy to make the interstitial, its binding to other defects, and zero-point motion are left out.", "The supercell has 64 atoms and repeats every 13.0 Å, with the crystal's lattice held. The supercell is neutral, but its interstitial may pass charge to the crystal's bands, and a real one may be charged.", "The potential's own values, the hops' lengths, the neighbours at the saddle and the size corrections come from structures that the learned potential PET-MAD relaxed and DFT didn't. The potential was trained on r²SCAN.", "Each energy has its own size correction, for the strain between the defect and its periodic copies, which the potential finds in a cell of 256 atoms.", "For such a defect a potential can be much farther from DFT than for a simple ion in a salt.", "Fixed settings of the search for hops, unless a run says otherwise: BFGS relaxes the defect's forms to 0.015 eV/Å or for 150 steps, whichever comes first. A band starts with 5 to 9 images between its ends, and has springs of 1 eV/Å² and the improved tangent. FIRE moves it to 0.3 eV/Å or for 25 steps, and then, with its top image climbing and looser limits for the others, to 0.04 eV/Å or for 80 steps. A band that passes a resting place is split there. A top image that hasn't settled is then moved on its own, by BFGS. A hop is given up if its ends relax to other places, if over 0.12 eV/Å is left on its top image, or if an atom jumps over 2.2 Å between images. In a larger cell BFGS relaxes each form and saddle to 0.01 eV/Å or for 110 steps, with a saddle kept from moving along its band. Any band still running 120 minutes into the search is stopped, and so is any relaxation at 180 minutes.", "Fixed settings of DFT's correction of a hop: it takes up to 10 quasi-Newton steps, which start from the potential's force constants and move no atom over 0.2 Å. They end once the next is predicted to change the energy by under 0.02 eV, or 0.06 after the last that is allowed, and that change is added. A saddle whose first forces reach 0.15 eV/Å (rms) is also tested by a step off it, if any step is left.", "The values leave out spin–orbit coupling.", "The remaining notes are on the crystal's structure and ground state.", "The gap in r²SCAN+rVV10 is typically 20 to 30% too narrow, by our tests.", "With spin–orbit coupling a gap in r²SCAN+rVV10 is usually too narrow, so it needn't be nearer the real one than the gap without."], "caution": "Some of these results are doubtful; see the notes after them.", "structure": {"cell": {"a": 6.496}, "sites": [["Mg", "1a", 0, 0, 0], ["Cd", "3c", 0, 0.5, 0.5], ["Te", "4e", 0.2472, 0.2472, 0.2472]], "relaxed_in": "r²SCAN+rVV10", "starting_structure": "an ordered model of a disordered alloy, made by putting other elements into a structure from the Materials Project or the Crystallography Open Database and relaxing it with the learned potential PET-OMat"}, "values": {"barrier_eV": 0.13, "path_crosses_the_crystal": "along ⟨110⟩, or along a like direction in a separate row", "hops_calculated_in_DFT": [{"between": "form A and form A", "atoms_move_by_Å": [1.74, 1.42, 1.42], "saddle_above_the_lowest_form_eV": 0.13}], "energy_above_the_lowest_form_eV": {"form A": 0.0, "form B": 0.19}, "neighbours_of_the_atom_that_moves_farthest": {"at_the_limiting_saddle": "1 Cd at 2.67 Å and 2 Mg at 3.35 Å", "nearest_other_atom_there": "Te at 2.95 Å", "nearest_Cd_there_had_they_not_moved": "1.91 Å"}, "size_correction_in_the_barrier_eV": -0.02, "by_the_learned_potential_alone": {"barrier_eV": 0.2, "energies_along_the_limiting_hop_without_size_correction_eV": [0.0, 0.07, 0.17, 0.22, 0.17, 0.07, 0.0], "limiting_hop_bows_by_Å": 0.1}}, "ground_state": {"method": "r²SCAN+rVV10", "program": "dft", "energy_above_hull_meV_per_atom": 2, "magnetic_order": "none"}, "notes_on_the_results": {"notes": ["As the potential relaxes it, without DFT, the interstitial can rest in several forms. Form A is a pair of Te atoms 2.79 Å apart, in place of one on a site of Te. Form B, which is 0.12 eV higher, is a pair of Te atoms 2.79 Å apart, in place of one on a site of Te.", "For the lowest interstitial, the limiting saddle and the other form, DFT's energy is that of a structure which the potential relaxed and DFT didn't, since DFT's forces on it were already small.", "The interstitial and the saddle were both started with a spin, and ended with none.", "On the potential's interstitial and saddle, r²SCAN+rVV10 found forces of 0.04 eV/Å (rms), so small that the energy to be gained by relaxing was only estimated.", "Joining hops into one network in all three directions takes 0.36 eV, by a calculation that rests partly on structures which only the potential relaxed.", "In the supercell the potential has 0.22 eV for the saddle that limits its own easiest path, and on the same structures, with no atom moved, a second potential, PET-OMat, has 0.12 eV.", "The search follows a limited number of forms and hops, and can miss a lower path. Of 20 candidate hops, 12 were followed to a saddle, and 5 of those proved to be several hops in a row."]}, "run_times": {"this_property": ["The learned potential PET-MAD, relaxations and nudged elastic bands for an interstitial's hops (65 atoms, at least 12 paths, minima and saddles relaxed again with 257 atoms): 12 min on 16 vCPUs (AMD EPYC).", "The learned potential PET-MAD, finite-difference Hessian to precondition DFT's steps, 3 runs (65 atoms): 41 to 46 s each on 4 vCPUs (Intel Xeon), summing to 2.1 min.", "r²SCAN+rVV10 single point, 3 runs (65 atoms, 1 k-point, spin-polarised): 41 to 48 s each on 16 vCPUs (AMD EPYC), summing to 2.2 min.", "Together these used 4.0 vCPU-hours."]}}